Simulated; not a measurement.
{"what": "The passage of one In atom through monolayer 1H-MoS₂ with no defect, at 6% biaxial tension.", "series": ["Metals through monolayer 1H-MoS₂ with no defect, at 6% biaxial tension (the metal changes)", "In through monolayer 1H-MoS₂ with no defect, under biaxial tension (the strain changes)"], "method": "Plane-wave PAW DFT in our DFT code, with a smooth cutoff about 450 eV, Gaussian smearing of 0.01 eV, a dipole correction and a search for lower electronic states at each minimum and top. Structures, and every value that names no other method, are from r²SCAN+rVV10 on Γ alone, at its own lattice constant. The values of HSE06+rVV10, rev-vdW-DF2, RPBE are single points at those structures, and not their own minima or saddles. HSE06's rVV10 has our DFT code's own fitted damping. RPBE has no dispersion. Each value under energies includes the change that r²SCAN+rVV10 gave on a Γ-centred 3×3 k-mesh. The periodic cell is neutral, with one guest, and the sheet free-standing, with no substrate, metal film or field. Energies are static, with no zero-point or thermal terms, and with collinear spin and no spin–orbit coupling.", "search": "The learned potential PET-MAD-S 1.6 proposed the structures: it dropped the atom on up to ten spots of each face (or of one, where they're alike) and put it at 16 random places in the sheet, all within 2.5 Å of the cell's middle, and relaxed 9 ways through, of which 2 had their minima relaxed in DFT. The minima and tops given here were then relaxed in r²SCAN+rVV10, with every atom free and the cell fixed, the tops by a climbing elastic band. The atom was also dropped on any of the usual sites that those lacked in r²SCAN+rVV10 itself. The path is the lowest over all those hops, which may be joined through copies by symmetry. Hops that looked far lower than the highest weren't climbed. No path was tried on which the atom stays behind in place of one of the sheet's, so a lower route may exist. The landings and the path were chosen on the coarser k-mesh. In choosing the deepest minimum, one more within 0.15 eV of the lowest was also compared on the finer one.", "lab_check": "The barriers are unchecked, as we found no measured one for a metal's passage through a known opening. Against related measurements, mostly on supported sheets or bulk crystals, r²SCAN+rVV10 missed two of our marks. Taking a top under the free atom's energy plus 0.3 eV as passable, it gave 4 of 5 reported outcomes (3 of them inferred with DFT's help), but not the only one that was blocked, Au at bilayer silica. For K on graphene it gave a binding 46% (0.46 eV) stronger, and a height just over 7% lower, than those on graphite, against marks of 25% and 7%. It met our marks on 6 bond lengths in graphene's holes (1.2% off on average; 4 are EXAFS fits of N-doped carbon powders) and on adatoms' sites and magnetism (5 of 6 right, but not Co's site).", "known_errors": "The search can miss a lower path or minimum. A second one, with other random starts and twice the effort, moved 5 of 58 random cases' barriers by over 0.1 eV: one down by 0.4 eV (53%), and four up by 8 to 14%. Another learned potential led DFT to a barrier over 0.1 eV lower in 2 of 27 (by 4 to 5%), and to such a deeper minimum in 1 of 28 (by 7% of its binding). Cells about twice as large moved 10 barriers by 0.05 eV on average (1.5% of their mean, but 45% of the smallest), and their binding energies by up to 7%, though the cases that depend most on the k-mesh weren't among them. In 4 cases VASP, on the same structures, differed by up to 0.02 eV in the barrier (at most 8%) and up to 0.13 eV in the binding energy (29% of that one).", "definitions": "A minimum counts if the guest has pulled none of the sheet's atoms from its place, or else only where no other was found. A landing is the lowest such one that an atom dropped from that side relaxed into, which can lie within the sheet, or at which the proposed paths stopped at over 2.1 Å from the middle on that side, if the way from there has the same top. A barrier is the path's top over that landing, so it leaves out the energy to get away again afterwards. The binding energy is the free atom's and the empty sheet's, less that of the deepest minimum that counts, which needn't lie on the path. A height is over the sheet's middle plane, as that lies about the atom. The solid metal is tetragonal In.", "empty_sheet": {"cell": "Mo27S54", "unstrained_lattice_constant_A": 3.172, "faces_are_alike": true, "widest_straight_channel_radius_to_the_nuclei_A": 1.94, "cell_moment_muB": {"r²SCAN+rVV10": 0.0, "HSE06+rVV10": 0.0, "rev-vdW-DF2": 0.0, "RPBE": 0.0}, "highest_filled_and_lowest_empty_level_from_the_upper_vacuum_eV": {"r²SCAN+rVV10": [-5.82, -5.29], "HSE06+rVV10": [-6.12, -5.25]}}, "free_atom_moment_muB": {"r²SCAN+rVV10": 1.0, "HSE06+rVV10": 1.0, "rev-vdW-DF2": 1.0, "RPBE": 1.0}, "energies": {"barrier_from_above_eV": {"r²SCAN+rVV10": 3.56, "HSE06+rVV10": 2.96, "rev-vdW-DF2": 3.67, "RPBE": 3.93}, "binding_energy_eV": {"r²SCAN+rVV10": 2.31, "HSE06+rVV10": 2.57, "rev-vdW-DF2": 2.11, "RPBE": 1.51}, "top_over_the_free_atom_eV": {"r²SCAN+rVV10": 1.25, "HSE06+rVV10": 0.39, "rev-vdW-DF2": 1.56, "RPBE": 2.42}, "deepest_minimum_over_the_solid_metal_eV": {"r²SCAN+rVV10": 0.33}, "top_over_the_solid_metal_eV": {"r²SCAN+rVV10": 3.89}}, "agreement": {"barrier_from_above": "The 4 functionals span 0.97 eV (27% of r²SCAN+rVV10's value), and agree on the sign.", "binding_energy": "The 4 functionals span 1.06 eV (46% of r²SCAN+rVV10's value), and agree on the sign.", "top_over_the_free_atom": "The 4 functionals span 2.03 eV (162% of r²SCAN+rVV10's value), and agree on the sign."}, "rates": {"about": "log₁₀ of the passages a second of an atom at the upper landing, by Arrhenius's law with an assumed, and not calculated, attempt frequency of 10¹³ per second. It leaves out getting away on the far side, and the atom's leaving by easier ways.", "at_100_C": {"r²SCAN+rVV10": -35.1, "HSE06+rVV10": -27.0, "rev-vdW-DF2": -36.6, "RPBE": -40.1, "spread_in_decades": 13.1}, "at_400_C": {"r²SCAN+rVV10": -13.7, "HSE06+rVV10": -9.2, "rev-vdW-DF2": -14.5, "RPBE": -16.4, "spread_in_decades": 7.3}}, "landing_from_above": {"height_A": 3.6, "nearest_neighbours_A": {"S": [2.89, 2.89, 2.89], "Mo": [3.6]}, "guest_hirshfeld_moment_muB": 0.0, "guest_bader_charge_e": 0.73, "largest_move_of_a_sheet_atom_A": 0.03, "cell_moment_muB": {"r²SCAN+rVV10": 1.0, "HSE06+rVV10": 1.0, "rev-vdW-DF2": 1.0, "RPBE": 1.0}, "about_the_moments": "On the finer k-mesh r²SCAN+rVV10 gives the cell 0.56 μB, so these moments, and the splitting of any levels, come partly from the coarser one.", "highest_filled_and_lowest_empty_level_from_the_upper_vacuum_eV": {"r²SCAN+rVV10": [-5.04, -4.89], "HSE06+rVV10": [-5.28, -4.82]}}, "top_of_the_path": {"height_A": 1.95, "nearest_neighbours_A": {"S": [2.42], "Mo": [2.96]}, "guest_hirshfeld_moment_muB": 0.1, "guest_bader_charge_e": 0.86, "sheet_bonds_opened": ["Mo–S from 2.45 to 4.91 Å", "Mo–S from 2.45 to 3.71 Å"], "sheet_bonds_made": ["Mo–S from 4.16 to 2.52 Å", "Mo–S from 4.16 to 2.58 Å"], "largest_move_of_a_sheet_atom_A": 1.6, "cell_moment_muB": {"r²SCAN+rVV10": 1.0, "HSE06+rVV10": 1.0, "rev-vdW-DF2": 1.0, "RPBE": 1.0}, "highest_filled_and_lowest_empty_level_from_the_upper_vacuum_eV": {"r²SCAN+rVV10": [-5.64, -5.19], "HSE06+rVV10": [-5.89, -5.13]}, "energy_of_bending_the_sheet_alone_eV": 4.26}, "path": {"about": "From above to below, in r²SCAN+rVV10, without the finer mesh. Energies count from the landing from above, and the images' include the smearing's entropy.", "steps": [{"minimum_eV": 0.0, "height_A": 3.6, "nearest_neighbours_A": {"S": [2.89, 2.89, 2.89], "Mo": [3.6]}}, {"hop": "climbed", "top_eV": 3.68, "images_height_A": [3.6, 3.45, 3.4, 3.35, 3.02, 1.95, 1.02, 0.46, 0.0], "images_eV": [0.0, 1.1, 2.82, 2.89, 2.99, 3.68, 2.99, 2.68, 2.58], "images_cell_moment_muB": [1.0, 1.0, 1.0, 1.0, 1.0, 1.0, 1.0, 1.0, 1.0]}, {"minimum_eV": 2.58, "height_A": 0.0, "nearest_neighbours_A": {"S": [2.44, 2.44], "Mo": [2.56, 2.85]}}, {"hop": "a copy of another by symmetry", "top_eV": 3.68, "images_height_A": [-0.0, -0.46, -1.02, -1.95, -3.02, -3.35, -3.4, -3.45, -3.6], "images_eV": [2.58, 2.68, 2.99, 3.68, 2.99, 2.89, 2.82, 1.1, 0.0], "images_cell_moment_muB": [1.0, 1.0, 1.0, 1.0, 1.0, 1.0, 1.0, 1.0, 1.0]}, {"minimum_eV": 0.0, "height_A": -3.6, "nearest_neighbours_A": {"S": [2.89, 2.89, 2.89], "Mo": [3.6]}}], "higher_paths_tops_eV": [4.12]}, "structures": {"about": "Cartesian positions in Å, from r²SCAN+rVV10, of the guest and of 24 of the sheet's atoms about its way.", "cell": [[15.132, 8.737, 0.0], [-15.132, 8.737, 0.0], [0.0, 0.0, 17.0]], "empty": ["Mo 3.36 1.94 0.00", "Mo 0.00 1.94 0.00", "S 1.68 0.97 1.50", "S 1.68 0.97 -1.50", "S 0.00 3.88 1.50", "S 0.00 3.88 -1.50", "Mo -3.36 -3.88 0.00", "S -1.68 -4.85 1.50", "S -1.68 -4.85 -1.50", "Mo 0.00 -3.88 0.00", "Mo -1.68 -0.97 0.00", "S 0.00 -1.94 1.50", "S 0.00 -1.94 -1.50", "Mo 1.68 -0.97 0.00", "S 3.36 -1.94 1.50", "S 3.36 -1.94 -1.50", "Mo -5.04 -0.97 0.00", "S -3.36 -1.94 1.50", "S -3.36 -1.94 -1.50", "S -5.04 0.97 1.50", "S -5.04 0.97 -1.50", "Mo -3.36 1.94 0.00", "S -1.68 0.97 1.50", "S -1.68 0.97 -1.50"], "landing_from_above": ["In -1.69 -0.97 3.61", "Mo 3.38 1.95 0.00", "Mo 0.02 1.95 0.00", "S 1.70 0.98 1.50", "S 1.70 0.98 -1.49", "S 0.01 3.89 1.50", "S 0.01 3.88 -1.50", "Mo -3.36 -3.91 0.00", "S -1.68 -4.88 1.50", "S -1.68 -4.87 -1.50", "Mo -0.01 -3.91 0.01", "Mo -1.68 -0.97 0.01", "S 0.02 -1.95 1.50", "S 0.01 -1.94 -1.48", "Mo 1.70 -0.96 0.01", "S 3.38 -1.94 1.50", "S 3.37 -1.93 -1.50", "Mo -5.06 -0.96 0.00", "S -3.39 -1.96 1.49", "S -3.37 -1.95 -1.48", "S -5.07 0.98 1.50", "S -5.06 0.98 -1.50", "Mo -3.39 1.95 0.00", "S -1.68 1.00 1.49", "S -1.68 0.98 -1.48"], "top_of_the_path": ["In -1.25 -1.22 2.14", "Mo 3.35 1.90 0.03", "Mo 0.03 2.11 0.03", "S 1.68 0.96 1.56", "S 1.65 0.88 -1.39", "S 0.01 4.05 1.50", "S 0.02 3.98 -1.51", "Mo -3.50 -4.00 0.03", "S -1.68 -4.85 1.56", "S -1.62 -4.78 -1.39", "Mo 0.22 -4.03 0.18", "Mo -3.07 -0.17 0.05", "S 0.84 -2.43 1.99", "S 0.03 -1.96 -0.94", "Mo 1.92 -1.09 0.18", "S 3.67 -2.05 1.55", "S 3.45 -2.00 -1.46", "Mo -5.43 -1.22 -0.04", "S -3.78 -2.06 1.53", "S -3.59 -2.04 -1.46", "S -4.91 0.89 1.41", "S -4.87 0.87 -1.48", "Mo -3.34 2.40 -0.04", "S -1.79 1.39 1.53", "S -1.71 1.22 -1.46"]}, "run_times": ["relaxation with r²SCAN+rVV10 in our DFT code (3 atoms): 6 s on 8 vCPUs (AMD EPYC).", "starting structures, relaxed by the learned potential PET-MAD-S 1.6 (81 atoms): 42 s on 4 vCPUs (AMD EPYC).", "r²SCAN+rVV10 relaxations in our DFT code, with searches for lower electronic states, 12 runs (81 to 82 atoms): 99 to 561 s each on 16 vCPUs (AMD EPYC, AMD EPYC 9755, Intel Xeon).", "a search for resting places and paths, by the learned potential PET-MAD-S 1.6 (82 atoms): 1,513 s on 8 vCPUs (AMD EPYC).", "r²SCAN+rVV10 climbing elastic band in our DFT code, with a search for lower electronic states at its top, 4 runs (82 atoms): 3,305 to 4,411 s each on 16 vCPUs (AMD EPYC, AMD EPYC 9755, Intel Xeon).", "single points in our DFT code, with searches for lower electronic states, by r²SCAN+rVV10, rev-vdW-DF2, RPBE, 5 runs (1 to 82 atoms): 237 to 2,236 s each on 16 vCPUs (AMD EPYC, AMD EPYC 9755).", "HSE06+rVV10 single point in our DFT code, started from r²SCAN+rVV10's, with searches for lower electronic states, 3 runs (1 to 82 atoms): 30 to 87 s each on one H100.", "single points in our DFT code, with searches for lower electronic states, by r²SCAN+rVV10 (81 atoms): 396 s on 16 vCPUs (AMD EPYC 9755).", "HSE06+rVV10 single point in our DFT code, started from r²SCAN+rVV10's, with searches for lower electronic states (81 atoms): 60 s on one H200.", "r²SCAN+rVV10 relaxation of the solid metal in our DFT code (1 atoms): 17 s on 8 vCPUs (AMD EPYC)."]}